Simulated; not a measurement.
{"formula": "BaSe3", "space_group": "P2_12_12", "property": "relaxed structure and formation energy", "method": {"name": "r²SCAN+rVV10", "program": "dft"}, "notes": ["A learned potential took the relaxation's first steps, and DFT finished it. No distortion of lower symmetry was looked for, except any that an order of spins or orbitals brings, so the crystal may be unstable against one.", "The hull is built from a list of measured and predicted phases of these elements, in the same method. Most of those were relaxed by a learned potential and then loosely by DFT, which in a few left the potential's cell as it was.", "A label such as Ba1 counts that element's sites, in the structure's order.", "The formation energy is relative to bcc Ba and trigonal Se."], "caution": "Some of these results are doubtful; see the notes after them.", "values": {"formation_energy_eV_per_atom": -1.214, "energy_above_hull_meV_per_atom": 53, "cohesive_energy_eV_per_atom": 3.8, "band_gap_eV": 0.67, "gap_is_direct": false, "least_direct_gap_eV": 0.83, "density_g_per_cm3": 5.16, "volume_Å3_per_atom": 30.08, "magnetic_order": "none", "dimensions_of_bonding": 3, "is_polar": false, "nearest_neighbours_Å": {"Se–Se": 2.39, "Ba–Se": 3.34}, "neighbours": {"Ba1": "10 Se at 3.34 to 3.55 Å [2 more Se at 4.09 Å]", "Ba2": "10 Se (8 at 3.38 to 3.51 and 2 at 3.97 Å) [2 more Se at 4.30 Å]", "Se1": "2 Se at 2.39 and 2.41 Å (101° apart) and 2 Ba at 3.55 and 3.97 Å", "Se2": "1 Se at 2.39 Å and 4 Ba (2 at 3.38, 1 at 3.40 and 1 at 3.41 Å)", "Se3": "1 Se at 2.41 Å and 4 Ba (1 at 3.34, 2 at 3.43 and 1 at 3.51 Å)"}, "lowest_mixture_of_other_formulas": [{"formula": "BaSe2", "space_group": "C2/c", "share_of_atoms": 0.75, "formation_energy_eV_per_atom": -1.632, "structure_is_from": "the Materials Project"}, {"formula": "Se", "share_of_atoms": 0.25}], "energy_above_that_mixture_meV_per_atom": 10}, "measured": ["Measured on BaSe3 (P-421m): band gap 1.6 eV (powder, optical absorption edge).", "Measured on BaSe3 (BaS3 type, P-421m): density 5.52 g/cm³ (X-ray powder diffraction).", "Measured on BaSe3 (P-421m): smallest direct gap 1.7 eV (powder, optical absorption edge).", "Measured on BaSe3 (P-421m): volume 28.15 Å³/atom (diffraction)."], "structure": {"cell": {"a": 8.625, "b": 10.476, "c": 5.327}, "sites": [["Ba", "2a", 0, 0, -0.0057], ["Ba", "2b", 0, 0.5, 0.0068], ["Se", "4c", 0.1711, 0.7814, 0.4207], ["Se", "4c", 0.2479, 0.7496, 0.9941], ["Se", "4c", 0.2421, 0.0021, 0.4829]], "relaxed_in": "r²SCAN+rVV10", "before_relaxation": {"source": "a guess, made by putting other elements into another crystal's structure, and relaxing or resizing it with learned potentials", "space_group": "P2_12_12", "cell": {"a": 8.685, "b": 10.52, "c": 5.34}, "sites": [["Ba", "2a", 0, 0, 0.0002], ["Ba", "2b", 0, 0.5, 0.0076], ["Se", "4c", 0.1698, 0.7829, 0.4222], ["Se", "4c", 0.2431, 0.7492, 0.9952], ["Se", "4c", 0.2449, 0.0012, 0.4862]]}}, "notes_on_the_results": {"notes": ["With a gap as narrow as this crystal's, r²SCAN+rVV10 can put the wrong valley lowest, as it does in Ge.", "Through its 10 Se, each Ba shares faces with 4 Ba, edges with 2 Ba, and corners with 8 Ba.", "The crystal lies 53 meV per atom above another structure of this formula, a measured one (COD 7221478) in space group P-42_1m. That structure has a formation energy of −1.266 eV per atom and 28.2 Å³ per atom, and is listed with 8 atoms in its primitive cell. On its own mesh of k-points, that structure's gap is 1.4 eV in r²SCAN+rVV10.", "The relaxed crystal is itself among the listed phases, one built by analogy with a form of BaS₃.", "No moments survive from a start with parallel spins.", "The band gap is indirect, from a point near k = (0.2, 0.33, 0.5) to the zone-boundary point k = (0, 0, 0.5). At their nearest, the two edges' k-points lie 0.25 Å⁻¹ apart. The least direct gap lies at a point near k = (0.13, 0, 0.5). Here k is in the reciprocal axes of the conventional cell.", "At its size, the gap in r²SCAN+rVV10 is typically 20 to 40% too narrow, by our tests, and can be under half the real one."], "on_the_method": {"known_error": "On compounds with a large volume per atom in our tests, it missed measured formation enthalpies by 0.06 eV per atom and volumes by 1.7% on average. Its competing phases and elements may have used any of our builds. Put on one zero, their energies agreed within 0.13 meV per atom in nine of ten, but about one magnetic run in fifty ended in another state."}}, "run_times": {"relaxation_and_ground_state": ["The learned potential PET-MAD, first guess at the structure, which DFT may not use (16 atoms): 15 s on 4 vCPUs (AMD EPYC).", "r²SCAN+rVV10 single point (16 atoms, 24 k-points, spin-polarised): 32 s on 4 vCPUs (AMD EPYC).", "r²SCAN+rVV10 single point (16 atoms, 90 k-points): 14 s on 16 vCPUs (AMD EPYC).", "r²SCAN+rVV10 relaxation (16 atoms, 54 k-points, 7 steps): 26 s on 16 vCPUs (AMD EPYC).", "r²SCAN+rVV10 single point with band energies, 3 runs (16 atoms, 54 k-points): from 12 s (bands at 7 k-points) to 29 s (bands at 86 k-points) on 16 vCPUs (AMD EPYC), summing to 60 s.", "Together these used 30 vCPU-minutes."]}}